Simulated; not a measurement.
{"formula": "CrRh6Ga5", "space_group": "Cmmm", "property": "plasma frequency and Fermi velocity", "method": {"name": "r²SCAN", "program": "The DFT code and BoltzTraP2 26.3.1", "known_error": "In our tests on 28 metals, its plasma frequencies missed the measured ones by 13% in the median and were mostly too high, most of all in the magnets Fe and FeSn, at 1.7 and 2.6 times the measured."}, "notes": ["BoltzTraP2 interpolated the bands from 1926 irreducible k-points. The sums over the Fermi surface are at 300 K, without spin–orbit coupling. The plasma frequency is Drude's, unscreened. All electrons are taken to have one mean free path λ, which isn't calculated. Correlations that make electrons heavier are left out.", "These are the figures of the magnetic order that is given, and can change much with that order.", "The remaining notes are on the crystal's structure and ground state.", "r²SCAN can give a metal moments that are too large, or that the real one lacks, and can choose the wrong order."], "values": {"plasma_frequency_eV": 2.51, "rms_fermi_velocity_1e5_m_per_s": 2.87, "resistivity_times_mean_free_path_1e-16_ohm_m2": 26.8, "lowest_plasma_frequency_eV": 2.19, "highest_plasma_frequency_eV": 2.89, "resistivity_times_mean_free_path_along_best_axis_1e-16_ohm_m2": 22.2, "resistivity_times_mean_free_path_along_worst_axis_1e-16_ohm_m2": 32.6}, "structure": {"cell": {"a": 4.254, "b": 12.76, "c": 6.003}, "sites": [["Cr", "2a", 0, 0, 0], ["Rh", "4l", 0, 0.5, 0.2572], ["Rh", "8n", 0, 0.1696, 0.2518], ["Ga", "2d", 0, 0, 0.5], ["Ga", "4i", 0, 0.3387, 0], ["Ga", "4j", 0, 0.334, 0.5]], "relaxed_in": "r²SCAN", "starting_structure": "a calculated one from the Alexandria database"}, "ground_state": {"method": "r²SCAN", "program": "dft", "energy_above_hull_meV_per_atom": 0, "magnetic_order": "antiferromagnetic"}, "notes_on_the_results": {"notes": ["The plasma frequency is 2.89 eV along a, 2.38 along c and 2.19 along b, with a root mean square of 2.51. On their own k-mesh, these sums have 0.40 states per eV and atom at the Fermi level.", "The resistivity times λ is 22.2 × 10⁻¹⁶ Ω m² along a, 27.6 along c and 32.6 along b, with a harmonic mean of 26.8."]}, "run_times": {"this_property": ["r²SCAN single point with band energies, 21 runs (24 atoms, 288 k-points, spin-polarised): from 54 s (bands at 54 k-points) to 2.4 min (bands at 275 k-points) on 16 vCPUs (AMD EPYC), summing to 35 min.", "BoltzTraP2, band interpolation and Boltzmann transport, 5 runs (24 atoms, 22 bands): from 4 s (54 irreducible k-points) to 24 s (1,926 irreducible k-points) on 4 vCPUs (Intel Xeon), summing to 49 s.", "Together these used 9.4 vCPU-hours."]}}